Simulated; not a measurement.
{"formula": "Ba3Dy2P4S16", "space_group": "Pbcn", "property": "relaxed structure and ground state", "method": {"name": "MS2", "program": "VASP 6.6.1", "in_general": "The crystal is relaxed with density functional theory in VASP, a plane-wave PAW code, using MS2, a meta-GGA functional, with spin. DFT starts from a learned potential's guess (PET-MAD or PET-OMat) where that lies near the starting structure, and from the starting structure too where the guess goes far. A few collinear magnetic orders are tried wherever a moment survives, and the relaxation keeps the starting symmetry unless such an order lowers it. All this is at 0 K, for perfectly ordered crystals, without zero-point energy, spin–orbit coupling, a Hubbard U or long-range dispersion forces. VASP gives the energies, forces and stresses, and our own optimiser moves the atoms and the cell, with the stress corrected for the finite cutoff. In our tests, runs on one structure settled in states up to 0.17 eV per atom apart, and volumes were up to 8% too small.", "caveats": ["Holding 4f in the core can leave false steps in formation energy against La and Lu, which keep it in the valence. We haven't measured them in MS2. A frozen 4f shell overstates the lanthanides' contraction. In our r²SCAN tests against measured cells, insulators' volumes were typically 2% too large with Pr or Nd and 1 to 2% too small with Dy to Tm, against 0.5% too large with Y, La or Lu.", "Our PAW files hold the 4f electrons of Dy in the core, as those of a trivalent ion, so its 4f moments and levels are left out unless a method treats that shell by name."]}, "notes": ["Dy is calculated as trivalent, with its 4f electrons held in the core, so their moment and levels are left out.", "Holding 4f in the core can leave false steps in formation energy against La and Lu, which keep it in the valence. We haven't measured them in MS2. A frozen 4f shell overstates the lanthanides' contraction. In our r²SCAN tests against measured cells, insulators' volumes were typically 2% too large with Pr or Nd and 1 to 2% too small with Dy to Tm, against 0.5% too large with Y, La or Lu."], "values": {"volume_Å3_per_atom": 25.3, "density_g_per_cm3": 3.61, "formation_energy_eV_per_atom": -1.309, "band_gap_eV": 2.83, "least_direct_gap_eV": 2.84, "magnetic_order_without_4f_moments": "none"}, "structure": {"cell": {"a": 19.252, "b": 10.35, "c": 12.695}, "sites": [["Ba", "4c", 0, 0.1175, 0.25], ["Ba", "8d", 0.2272, 0.2101, 0.6077], ["Dy", "8d", 0.0735, 0.3718, 0.8872], ["P", "8d", 0.1023, 0.4956, 0.1394], ["P", "8d", 0.1311, 0.0634, 0.9514], ["S", "8d", 0.0167, 0.3883, 0.099], ["S", "8d", 0.0327, 0.1208, 0.9137], ["S", "8d", 0.0683, 0.3213, 0.6694], ["S", "8d", 0.1469, 0.0705, 0.1116], ["S", "8d", 0.1496, 0.1145, 0.3947], ["S", "8d", 0.152, 0.4363, 0.2689], ["S", "8d", 0.1668, 0.495, 0.514], ["S", "8d", 0.1913, 0.2085, 0.8866]], "relaxed_in": "MS2", "starting_structure": "a measured one from the Crystallography Open Database", "before_relaxation": {"space_group": "Pbcn", "cell": {"a": 19.112, "b": 10.265, "c": 12.602}, "sites": [["Ba", "4c", 0, 0.1194, 0.25], ["Ba", "8d", 0.2277, 0.2107, 0.6114], ["Dy", "8d", 0.0734, 0.3718, 0.887], ["P", "8d", 0.1025, 0.495, 0.1398], ["P", "8d", 0.1312, 0.0615, 0.9513], ["S", "8d", 0.0157, 0.3867, 0.0996], ["S", "8d", 0.0315, 0.1185, 0.9146], ["S", "8d", 0.0692, 0.3189, 0.6683], ["S", "8d", 0.1469, 0.0691, 0.1131], ["S", "8d", 0.1502, 0.1175, 0.3944], ["S", "8d", 0.1525, 0.433, 0.2695], ["S", "8d", 0.1681, 0.4938, 0.514], ["S", "8d", 0.1925, 0.207, 0.8854]]}}, "measured": ["The calculation began from the structure of COD 4000670 (Klawitter et al., Chemistry of Materials, 2005, doi:10.1021/cm051860n)."], "notes_on_the_results": {"notes": ["Relaxed Ba₃Dy₂P₄S₁₆: space group Pbcn, 100 atoms in the primitive cell, 25.30 Å³ per atom, 3.61 g/cm³", "Neighbours: Ba1 has 8 S at 3.29 to 3.42 Å [distorted BaS₈ cube]. Ba2 has 9 S at 3.24 to 3.61 Å. Dy has 8 S at 2.74 to 3.04 Å. P1 and P2 have 4 S at 2.00 to 2.07 Å. S1 and S3 have 1 P at 2.04 to 2.05 Å, 2 Dy at 2.82 to 3.04 Å and 1 Ba at 3.36 to 3.41 Å. S2 and S6 have 1 P at 2.00 to 2.04 Å, 1 Dy at 2.74 to 2.91 Å and 1 Ba at 3.29 to 3.45 Å. S4 has 1 P at 2.06 Å and 3 Ba (1 at 3.29, 1 at 3.32 and 1 at 3.36 Å). S5 has 1 P at 2.01 Å and 2 Ba at 3.24 and 3.42 Å. S7 and S8 have 1 P at 2.02 to 2.07 Å, 1 Dy at 2.78 to 2.83 Å and 2 Ba at 3.25 to 3.61 Å. The shortest Ba–P distance is 3.90 Å.", "Formation energy: −1.309 eV per atom, from bcc Ba (space group Im-3m), hcp Dy (space group P6_3/mmc), black P (space group Cmce; measured enthalpies usually start from red P or else from white P, which lies higher) and orthorhombic S₈ (space group Fddd).", "Magnetism: no moments survive from a start with parallel spins. Dy's 4f moment is left out, since its 4f electrons are held in the core.", "Band gap (MS2): 2.83 eV, indirect, from Γ to a point near k = (0.04, 0.21, 0.23). At their nearest, the two edges' k-points lie 0.17 Å⁻¹ apart. The least direct gap is 2.84 eV, at a point near k = (0, 0, 0.22). Here k is in the reciprocal axes of the conventional cell."]}, "run_times": {"this_calculation": ["The learned potential PET-OMat, first guess at the structure, which DFT may not use (100 atoms): 16 s on 4 vCPUs (AMD EPYC).", "VASP, MS2 single point, 2 runs (100 atoms): 44 min (4 k-points, spin-polarised, light settings) and 65 min (12 k-points) on 16 vCPUs (AMD EPYC).", "The learned potential PET-OMat, finite-difference Hessian to precondition DFT's relaxation (100 atoms): 28 s on 4 vCPUs (AMD EPYC).", "VASP, MS2 relaxation (100 atoms, 4 k-points, 3 steps): 49 min on 32 vCPUs (AMD EPYC).", "VASP, MS2 single point with band energies, unfinished (100 atoms, 4 k-points): 6.0 h on 16 vCPUs (AMD EPYC).", "VASP, MS2 single point with band energies (100 atoms, 12 k-points, bands at 73 k-points): 4.5 h on 32 vCPUs (AMD EPYC).", "Together these used 295 vCPU-hours."]}}